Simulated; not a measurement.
{"formula": "Sc3RuSi3", "space_group": "C2/m", "property": "Mössbauer parameters", "of": {"nucleus": "99Ru"}, "method": {"name": "r²SCAN", "program": "dft", "known_error": "In our tests its isomer shifts missed 11 measured ones by 0.06 mm/s on average, of a range of 1.9."}, "notes": ["The parameters are for atoms at rest. Velocities are for the γ ray of 89.4 keV. The coupling is eQVzz, for the excited level's tabulated quadrupole moment Q of +231 mb (Stone, IAEA, INDC(NDS)-0833, 2021).", "The isomer shift is against Ru metal, from the density at the nucleus by a straight line that is fitted to the measured shifts of 11 sites. Four of those are complex ions, which we calculated in salts of our own choice. We haven't compared this nucleus's calculated couplings with measured ones."], "caution": "The crystal's structure or ground state is in some doubt; see the notes after the results.", "structure": {"cell": {"a": 10, "b": 4.038, "c": 12.901, "beta": 110.47}, "sites": [["Sc", "4i", 0.0194, 0, 0.3744], ["Sc", "4i", 0.1011, 0, 0.9211], ["Sc", "4i", 0.2415, 0, 0.2264], ["Ru", "4i", 0.2536, 0, 0.5888], ["Si", "4i", 0.3686, 0, 0.4552], ["Si", "4i", 0.3834, 0, 0.926], ["Si", "4i", 0.4571, 0, 0.7644]], "relaxed_in": "r²SCAN", "starting_structure": "a calculated one from the Alexandria database"}, "values": {"sites": {"Ru": {"isomer_shift_mm_per_s": -0.19, "quadrupole_coupling_mm_per_s": -0.25, "Vzz_1e21_V_per_m2": -3.17, "asymmetry": 0.69, "Vzz_axis": "towards a neighbouring Si"}}}, "ground_state": {"method": "r²SCAN", "program": "dft", "energy_above_hull_meV_per_atom": 9, "magnetic_order": "none"}, "notes_on_the_results": {"notes": ["By Löwdin's projections, Ru's d orbitals hold 7.57 electrons, and dxy + dx²−y² − (dxz + dyz)/2 − dz² is −0.08, with z along the axis of Vzz. These counts move charge from anions to cations, so they compare only between sites with like neighbours, and to about 0.03 electron. A positive imbalance makes Vzz more positive, but uneven p orbitals, which aren't counted, often outweigh it.", "The remaining notes are on the crystal's structure and ground state.", "The crystal lies 9 meV per atom above another structure of this formula, one from the Materials Project in space group Pnma."]}, "run_times": {"this_property": ["r²SCAN single point with electric field gradients, 2 runs (14 atoms): 13 s (441 k-points) and 22 s (800 k-points) on 16 vCPUs (AMD EPYC).", "r²SCAN single point (14 atoms, 441 k-points): 19 s on 16 vCPUs (AMD EPYC).", "Together these used 14 vCPU-minutes."]}}